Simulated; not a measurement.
{"formula": "MgFeSn4", "space_group": "I4/mcm", "property": "Bader charges", "method": {"name": "r²SCAN, with Bader's analysis of the density", "program": "our DFT code", "known_error": "In our tests on over 100 crystals, our DFT code's and VASP's mean charges of an element differed by 0.01 e in the median, and by about 0.3 e at most, in perchlorates, where our DFT code's match a calculation with all the electrons."}, "notes": ["A Bader charge is not an oxidation state: in a salt it's usually smaller, and in an alloy it also counts how the atoms share the space.", "Our own script averages the atoms' charges, and gives any maximum of the density on a bond between two like atoms of a non-metal or metalloid to those atoms.", "Electrons between the atoms, as in an electride, count as an atom's unless the density has a maximum there.", "The values leave out spin–orbit coupling.", "The remaining notes are on the crystal's structure and ground state.", "r²SCAN puts the magnetic metals Cr, Fe and Co too low in energy beside many of their compounds, so one that has been made can seem unstable, most of all where that element is among its competing phases. r²SCAN puts grey tin, the reference for Sn, about 0.1 eV per atom too far below white tin, the metal (against the real difference in Mehl et al., arXiv:2010.07168). So a metal's formation energy can be about 0.1 eV too high for each Sn atom, as our fit to measured intermetallics also finds, with a wide scatter. That changes its energy above the hull only where elemental Sn is a competing phase.", "r²SCAN can give a metal moments that are too large, or that the real one lacks, and can choose the wrong order."], "values": {"mean_charges_e": {"Mg": 1.56, "Fe": -0.25, "Sn": -0.33}, "mean_basin_volumes_Å3": {"Mg": 6.5, "Fe": 16.3, "Sn": 27.5}}, "structure": {"cell": {"a": 6.782, "c": 11.55}, "sites": [["Mg", "4c", 0, 0, 0], ["Fe", "4a", 0, 0, 0.25], ["Sn", "16l", 0.1578, 0.6578, 0.1408]], "relaxed_in": "r²SCAN", "starting_structure": "a calculated one, made by putting other elements into a structure from the Materials Project or the Crystallography Open Database and relaxing it with the learned potential PET-OMat"}, "ground_state": {"method": "r²SCAN", "program": "our DFT code", "energy_above_hull_meV_per_atom": 141, "magnetic_order": "antiferromagnetic"}, "run_times": {"this_property": ["Our DFT code, r²SCAN single point with Bader charges (12 atoms, 432 k-points, spin-polarised): 69 s on 16 vCPUs (AMD EPYC)."]}}